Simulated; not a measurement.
{"formula": "Zr2Ni2Ag", "space_group": "P4/mbm", "property": "relaxed structure and formation energy", "method": {"name": "r²SCAN", "program": "dft", "known_error": "On alloys and other crystals with few anions or none in our tests, it missed measured formation enthalpies by 0.05 eV per atom and volumes by 1.5% on average. Its competing phases and elements may have used any of our builds. Put on one zero, their energies agreed within 0.13 meV per atom in nine of ten, but about one magnetic run in fifty ended in another state."}, "notes": ["A learned potential took the relaxation's first steps, and DFT finished it. No distortion of lower symmetry was looked for, except any that an order of spins or orbitals brings, so the crystal may be unstable against one.", "The hull is built from a list of measured and predicted phases of these elements, in the same method. Most of those were relaxed by a learned potential and then loosely by DFT, which in a few left the potential's cell as it was.", "In our tests the cohesive energies of 22 transition metals missed by 0.4 eV per atom on average, and a compound carries its elements' errors in proportion.", "The states at the Fermi level are averaged over about 0.1 eV.", "The formation energy is relative to ω-Zr (lower in r²SCAN than its usual form), ferromagnetic fcc Ni and fcc Ag.", "Our list of phases has no other structure of this formula, so none was compared."], "structure": {"cell": {"a": 7.095, "c": 3.271}, "sites": [["Zr", "4g", 0.1709, 0.6709, 0], ["Ni", "4h", 0.3749, 0.8749, 0.5], ["Ag", "2b", 0, 0, 0.5]], "relaxed_in": "r²SCAN", "before_relaxation": {"source": "a calculated one from the Open Quantum Materials Database", "space_group": "P4/mbm", "cell": {"a": 7.142, "c": 3.293}, "sites": [["Zr", "4g", 0.1712, 0.6712, 0], ["Ni", "4h", 0.3753, 0.8753, 0.5], ["Ag", "2b", 0, 0, 0.5]]}}, "values": {"formation_energy_eV_per_atom": -0.358, "energy_above_hull_meV_per_atom": 7, "cohesive_energy_eV_per_atom": 5.07, "band_gap_eV": 0.0, "states_at_fermi_level_per_eV_per_atom": 0.69, "unenhanced_sommerfeld_coefficient_mJ_per_K2_per_mol_of_atoms": 1.63, "density_g_per_cm3": 8.22, "volume_Å3_per_atom": 16.47, "magnetic_order": "none", "dimensions_of_bonding": 3, "is_polar": false, "nearest_neighbours_Å": {"Ni–Ni": 2.51, "Zr–Ni": 2.62, "Ni–Ag": 2.8}, "neighbours": {"Zr": "6 Ni (2 at 2.62 and 4 at 2.68 Å), 4 Ag at 3.10 Å and 2 Zr at 3.27 Å", "Ni": "1 Ni at 2.51 Å, 6 Zr (2 at 2.62 and 4 at 2.68 Å) and 2 Ag at 2.80 Å", "Ag": "4 Ni at 2.80 Å, 8 Zr at 3.10 Å and 2 Ag at 3.27 Å"}, "lowest_mixture_of_other_formulas": [{"formula": "ZrNi", "space_group": "Cmcm", "share_of_atoms": 0.8, "formation_energy_eV_per_atom": -0.456, "structure_is_from": "the Materials Project"}, {"formula": "Ag", "share_of_atoms": 0.2}], "energy_above_that_mixture_meV_per_atom": 7}, "notes_on_the_results": {"notes": ["The relaxed crystal is itself among the listed phases, one from OQMD.", "No lower state came from starting with parallel or opposed spins."]}, "run_times": {"relaxation_and_ground_state": ["The learned potential PET-OMat, first guess at the structure, which DFT may not use (10 atoms): 13 s on 4 vCPUs (AMD EPYC).", "r²SCAN single point, 10 runs: from 10 s (10 atoms, 72 k-points, spin-polarised) to 24 s (10 atoms, 192 k-points, spin-polarised, light settings) on 4 vCPUs, summing to 2.4 min.", "r²SCAN single point (20 atoms, 96 k-points, spin-polarised, light settings): 14 s on 16 vCPUs (AMD EPYC).", "r²SCAN relaxation (10 atoms, 224 k-points, 5 steps): 17 s on 4 vCPUs (AMD EPYC).", "r²SCAN single point with band energies (10 atoms, 256 k-points, bands at 158 k-points): 20 s on 4 vCPUs (Intel Xeon 6975P-C).", "Together these used 17 vCPU-minutes."]}}